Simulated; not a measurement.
{"formula": "Cs2Pb2UTe6", "space_group": "C2/m", "property": "refractive index and optical absorption", "method": {"name": "r²SCAN+rVV10 by independent particles, moved to HSE06's gap, without excitons, local fields, phonons or spin–orbit coupling", "program": "dft", "known_error": "In our tests on 54 crystals with direct gaps over 1.2 eV, it missed the refractive index measured below the gap by 3% on average, while Abbe numbers were about a quarter too high, and absorption near the edge was often only half the measured."}, "notes": ["The onsets share the error of HSE06's gap. In our three tests on gaps that end in an empty f level, HSE06 without spin–orbit coupling lay 0 to 1.1 eV above the measured optical gap.", "Coordinates of k are in the reciprocal axes of the conventional cell.", "The remaining notes are on the crystal's structure and ground state.", "Without spin–orbit coupling, the gap in r²SCAN+rVV10 of a compound of Pb, Bi or Po can be far wider than the real one, as it is in PbTe and Bi₂Te₃.", "With spin–orbit coupling a gap in r²SCAN+rVV10 is usually too narrow, so it needn't be nearer the real one than the gap without."], "caution": "Some of these results are doubtful; see the notes after them.", "structure": {"cell": {"a": 7.853, "b": 13.614, "c": 9.345, "beta": 108.07}, "sites": [["Cs", "4g", 0, 0.1754, 0], ["Pb", "4h", 0, 0.329, 0.5], ["U", "2c", 0, 0, 0.5], ["Te", "4i", 0.237, 0, 0.312], ["Te", "8j", 0.2259, 0.1502, 0.6941]], "relaxed_in": "r²SCAN+rVV10", "starting_structure": "a calculated one from the Alexandria database"}, "values": {"refractive_index_at_long_wavelengths": 2.83, "electronic_permittivity": 8.01, "refractive_index_at_589_nm": 3.35, "refractive_index_at_589_nm_by_polarisation": {"nearly perpendicular to the ab plane": 2.78, "along b": 3.55, "at 9° from a": 3.73}, "birefringence_at_long_wavelengths": 0.517, "birefringence_at_589_nm": 0.947, "abbe_number": null, "onset_of_direct_absorption_at_1_per_μm_eV": 1.69, "onset_above_band_gap_eV": 0.31, "onset_of_direct_absorption_at_10_per_μm_eV": 1.75, "direct_absorption_at_589_nm_per_μm": 24, "efficiency_of_an_ideal_solar_cell_0.5_μm_thick_by_direct_absorption_percent": 24.0}, "ground_state": {"method": "r²SCAN+rVV10", "program": "dft", "energy_above_hull_meV_per_atom": 97, "magnetic_order": "none"}, "notes_on_the_results": {"notes": ["Every transition is moved up by 0.78 eV, which makes the least direct gap 1.44 eV, as in HSE06. The band gap in HSE06 is 1.37 eV, and without phonons nothing is absorbed between the two.", "The transition across r²SCAN+rVV10's least direct gap, at the zone-boundary point k = (0, 0, 0.5), is forbidden or nearly so: its Kane energy 2|p|²/m is under 0.01 eV. The first transition at that point whose mean Kane energy is 1 eV or more lies 2.59 eV higher.", "The polarisations' onsets lie close together: their spread, from where one reaches 1 per μm to where all do, is 0.05 eV.", "Up to 8 eV, the mean ε₂, smoothed by 0.1 eV, has peaks of 7.2 at 2.4 eV, 13 at 4.0 eV, 13 at 4.6 eV and 4.0 at 7.3 eV.", "Light of 589 nm lies above the direct gap, so the index there is the real part of a complex one, which we haven't tested and which can change fast with the wavelength. The mean index doesn't rise from 656 nm to 486, where it is 3.51 and 2.47, so it has no Abbe number.", "Sunlight (AM1.5G) offers 33.9 mA/cm² above the band gap of 1.37 eV, of which a film 500 nm thick on a mirror, with no reflection at its front, absorbs 24.4 by direct transitions. With only the radiative loss of a perfect absorber with that gap, a film's efficiency would be 24.0%. That is as uncertain as the absorption near the edge.", "The shift exceeds the gap that it corrects, so the strength of the absorption near the edge is uncertain. With an empty 5f shell, the real absorption can begin far under HSE06's gap. UO₃'s begins about 1 eV under it (Wei et al., Chem. Sci. 16, 6744, 2025), and uranyl salts absorb from 2.5 eV (Skrodzki et al., Sci. Rep. 8, 11629, 2018), though our HSE06 gives UO₂F₂ a gap of 5.0 eV. If p, d or f levels of Pb, uranium and Te form a band edge, spin–orbit coupling mixes them, which can brighten a weak or forbidden transition, though not one that parity forbids. r²SCAN+rVV10 misplaces the f levels of uranium, so the transitions from or to them are unreliable.", "Spin–orbit coupling, which is left out, narrows the least direct gap by 0.31 eV, and may move the onsets by as much. A solar cell's efficiency could be far from this one."]}, "run_times": {"this_property": ["HSE06 single point with band energies (11 atoms, 36 k-points, bands at 3 k-points): 2.8 min on 32 vCPUs (Intel Xeon).", "r²SCAN+rVV10 single point with independent-particle optics (11 atoms, 80 k-points, 169 bands, k·p interpolation between the k-points): 93 s on 16 vCPUs (Intel Xeon).", "r²SCAN+rVV10 single point with independent-particle optics (11 atoms, 80 k-points, 1 k-point for the optics, 33 empty bands): 58 s on 16 vCPUs (Intel Xeon).", "Together these used 2.2 vCPU-hours."]}}